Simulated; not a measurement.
{"formula": "Rb2Na2OsO6", "space_group": "C2/m", "property": "Bader charges", "method": {"name": "r²SCAN, with Bader's analysis of the density", "program": "our DFT code", "known_error": "In our tests on over 100 crystals, our DFT code's and VASP's mean charges of an element differed by 0.01 e in the median, and by about 0.3 e at most, in perchlorates, where our DFT code's match a calculation with all the electrons."}, "notes": ["A Bader charge is not an oxidation state: in a salt it's usually smaller, and in an alloy it also counts how the atoms share the space.", "Our own script averages the atoms' charges, and gives any maximum of the density on a bond between two like atoms of a non-metal or metalloid to those atoms.", "The values leave out spin–orbit coupling.", "The remaining notes are on the crystal's structure and ground state.", "The gap in r²SCAN is typically 20 to 30% too narrow, by our tests."], "values": {"mean_charges_e": {"Rb": 0.87, "Na": 0.88, "Os": 2.97, "O": -1.08}, "mean_basin_volumes_Å3": {"Rb": 24.3, "Na": 8.4, "Os": 8.9, "O": 16.3}}, "structure": {"cell": {"a": 5.923, "b": 9.668, "c": 6.625, "beta": 109.32}, "sites": [["Rb", "4g", 0, 0.1803, 0], ["Na", "4h", 0, 0.3396, 0.5], ["Os", "2c", 0, 0, 0.5], ["O", "4i", 0.1984, 0, 0.3326], ["O", "8j", 0.1897, 0.1361, 0.6716]], "relaxed_in": "r²SCAN", "starting_structure": "a calculated one from the Alexandria database"}, "ground_state": {"method": "r²SCAN", "program": "our DFT code", "energy_above_hull_meV_per_atom": 32, "magnetic_order": "none"}, "notes_on_the_results": {"notes": ["The basins leave out 4% of the cell, where the density is under 0.001 electrons per bohr³."]}, "run_times": {"this_property": ["Our DFT code, r²SCAN single point with Bader charges (11 atoms, 245 k-points): 33 s on 4 vCPUs (Intel Xeon)."]}}